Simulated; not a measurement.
{"formula": "Sc3Cu2Zn", "space_group": "P-3m1", "property": "orbital make-up of the electronic states", "method": {"name": "r²SCAN, with Löwdin's projections of the states", "program": "our DFT code", "known_error": "In our tests on 61 crystals, our DFT code and VASP agreed within 0.05 eV on a centre and 1 point on a share nine times in ten, but another choice of orbitals often changes a share by 10 to 60% of itself, and typically moves a centre by 0.1 eV, or by 0.3 for an early metal's d and 0.7 for a metal's p."}, "notes": ["Our DFT code projects the states on free atoms' orbitals, made orthogonal by Löwdin's method, and our own script averages over energy, so counts and shares are approximate.", "A shell's centre is the mean energy of the middle 80% of its filled states, over all its element's atoms, and its marks are the means around their 10% and 90% points. Its count includes its share of the bonds, so a formally empty shell has one too.", "In our tests against measurement (in arXiv:1505.05245 and arXiv:2007.11150), r²SCAN put the d states of Zn and Cd 1.6 to 3.2 eV too high.", "Energies are from the Fermi level, and states are counted down to −12 eV, or −17 for Sc 3d and Zn 3d. A shell may have gaps between its marks, so its centre is a mean and needn't be a level. Weight in a distant band can pull a mark far out, and the centre too.", "Densities of states are of both spins, and are converged to about 5%, except beside narrow peaks and in dips. Those at the Fermi level are averaged over about 0.1 eV, so beside a steep edge they take in its tail.", "The rest of the states lies in shells that aren't named, such as most elements' outer s, or in no orbital, as between the atoms. Most metals' empty p shells aren't projected on, so their neighbours' counts and shares take in part of that weight.", "The d shell of Sc is wide enough to take in part of the neighbours' states, so its weight in the filled states and at the Fermi level can be too high."], "structure": {"cell": {"a": 4.62, "c": 11.337}, "sites": [["Sc", "2c", 0, 0, 0.245], ["Sc", "2d", "1/3", "2/3", 0.0788], ["Sc", "2d", "1/3", "2/3", 0.5828], ["Cu", "1a", 0, 0, 0], ["Cu", "1b", 0, 0, 0.5], ["Cu", "2d", "1/3", "2/3", 0.8284], ["Zn", "2d", "1/3", "2/3", 0.3295]], "relaxed_in": "r²SCAN", "starting_structure": "a calculated one from the Alexandria database"}, "values": {"filled_shells": {"Sc 3d": {"electrons_per_atom": 2.0, "centre_eV": -1.81, "lower_mark_eV": -4.2, "upper_mark_eV": -0.3}, "Cu 3d": {"electrons_per_atom": 9.7, "centre_eV": -3.32, "lower_mark_eV": -3.7, "upper_mark_eV": -2.8}, "Zn 3d": {"electrons_per_atom": 9.9, "centre_eV": -7.32, "lower_mark_eV": -7.4, "upper_mark_eV": -7.3}}, "states_at_the_fermi_level_per_eV_per_atom": 0.63, "mean_states_per_eV_per_atom_in_ranges_from_the_fermi_level": {"−1.5 to 0 eV": 0.64, "−0.3 to 0 eV": 0.61, "0 to 0.3 eV": 0.72, "0 to 1.5 eV": 0.87}, "shares_at_the_fermi_level_percent": {"Sc 3d": 64, "Cu 3d": 6, "the rest": 30}, "states_at_the_fermi_level_per_eV_per_atom_of_its_element": {"Sc 3d": 0.81, "Cu 3d": 0.11, "Zn 3d": 0.014}}, "ground_state": {"method": "r²SCAN", "program": "our DFT code", "energy_above_hull_meV_per_atom": 7, "magnetic_order": "none"}, "notes_on_the_results": {"notes": ["Within 1.5 eV of the Fermi level the density of states, per eV and atom and averaged over about 0.1 eV, is highest (1.61) at +0.55 eV. It stays above half of that from +0.28 to +0.72 eV. Within 1.5 eV of the Fermi level it is lowest (0.14) at +0.95 eV."]}, "run_times": {"this_property": ["Our DFT code, r²SCAN single point with density of states (12 atoms, 243 k-points, 1,536-point k-mesh for the density of states): 13 s on 16 vCPUs (AMD EPYC)."]}}